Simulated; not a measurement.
{"material": "amorphous SiO₂/largely crystalline HfO₂ with an oxide layer of 50% Lu and 50% Nb, at 3.6×10¹⁴ cations/cm²", "family": "thinner and thicker dipole layers between amorphous silica and largely crystalline hafnia", "design": {"dopant": "Lu", "codopant": "Nb", "share": 50, "cations": 4}, "added_cations_1e14_per_cm2": {"Lu": 1.81, "Nb": 1.81}, "method": "Learned potentials made this structure. NEP89 quenched the two films, and PET-MAD relaxed them, and then, with every mass set to 25 u, melted the middle of the stack at 5000 K, held it at 3200 K for 4.5 ps, cooled it to 1400 K in 9 ps and then to 100 K, and relaxed it. r²SCAN at 500 eV (PAW, Γ point, dipole correction) then relaxed it for up to 12 steps, towards 0.12 eV/Å. Atoms tagged 0 stayed where the potentials put them, and those tagged 2 moved as one body. The undoped stacks' and crystalline oxides' values were calculated beforehand in the DFT code, with the same PAW files. A threshold shift is the vacuum step of a blank, which is the same stack with a layer of HfO₂, less this stack's. The blank's layer has as many cations as this one. What HSE06 adds to the blank is taken from a blank with eight. No cell was tested for whether bonds still join the silica to the hafnia.", "check_against_measurements": "At this dose the method failed its check. With La, Al and Y, mean shifts from the blank were 0.165 V off, where predicting no shift gives 0.166, though the three came out in the measured order. From the stack with no layer, which wasn't the check's zero, they were 0.05 V off. The measured values were interpolated or scaled from other doses, and the other elements and quantities are unchecked at this one. No measured shift was compared for Lu. No measured shift was compared for Nb.", "limits": "There is no silicon channel, gate metal or fixed charge, and the layer was put at the interface by hand. The potentials have no explicit long-range electrostatics. PET-MAD's energies favour large dipoles more than r²SCAN's do, so it probably exaggerates differences between layers. The slab's free faces can set its gap. The melt's height is fixed by an assumed volume for each oxide, which the added thickness mostly repeats.", "note": "This is one small glass. Its step scatters from glass to glass by 0.6 to 1.2 V, depending on the layer, so only the mean of many is a prediction. A state's shares are as the DFT code divides it among the atoms, and another division would give other shares.", "zero_of_the_shifts": "The blank only adds HfO₂ to HfO₂, which should shift nothing, yet its vacuum step lies 0.21 ± 0.05 V from that of the stack with no layer, for an unknown cause. So the zero of these shifts is unsure by about that much, and those from the blank were mostly more negative than the measured ones. This layer's mean shift is negative from the blank and positive from the stack with no layer, so the calculation doesn't show which way it moves a threshold.", "threshold_shift_of_all_cells_V": {"mean": -0.045, "standard_error": 0.076, "cells": 127, "mean_from_the_stack_with_no_layer": 0.175}, "r2SCAN": {"vacuum_step_hafnia_less_silica_eV": -1.743, "slab_gap_eV": 3.818, "highest_filled_state_shares": {"O": 0.96, "Si": 0.02, "Hf": 0.01, "Lu": 0.0, "Nb": 0.0}, "lowest_empty_state_shares": {"O": 0.31, "Si": 0.02, "Hf": 0.04, "Lu": 0.01, "Nb": 0.62}, "threshold_shift_V": 0.744, "largest_force_left_eV_per_angstrom": 0.083, "dopants": {"Lu": {"effective_coordination_number": 5.36, "oxygen_bond_angstrom": 2.212, "share_of_its_oxygens_on_Si": 0.33, "share_of_its_oxygens_on_Hf": 0.56}, "Nb": {"effective_coordination_number": 3.84, "oxygen_bond_angstrom": 1.886, "share_of_its_oxygens_on_Si": 0.3, "share_of_its_oxygens_on_Hf": 0.6}}, "Si_O_Si_bridges": 43, "oxygens_on_one_Si": 10, "O_O_bonds": 0}, "structure_from_the_learned_potentials": {"cell_angstrom": [10.5, 10.5, 28.0], "elements": "O O Si O O O O Si Si O O Si O O O Si O O Si Si Si O O Si O O O Si O O Si Si O O O O O Si Si O O O Si Si O O Si O O Si O O O O O O O O O Si O Si Si O O O O Si Si O O Si O Hf O Hf O Hf Hf O O Hf Hf O O O O Hf O O O O O O O Hf O Hf O Hf O Hf O O Hf O O Hf O O O Hf O Hf O O O O O Hf O O O Hf O O O O Hf Hf O Hf Hf Hf O O O Hf O O O O O Hf O O Lu O Nb Nb O O O O O Lu", "tags": "011101000101001110010010000011001100010010101110111010100001101011110111112211121121222211222112111112122111222222221111121112121221121222211222111111111111", "positions_angstrom": [[2.293, 9.936, 7.166], [7.67, 0.498, 9.982], [4.11, 6.649, 11.42], [9.571, 5.501, 11.831], [10.026, 10.475, 7.371], [6.973, 4.377, 12.848], [7.614, 9.796, 6.062], [3.198, 8.731, 6.572], [0.568, 2.601, 8.639], [2.896, 1.588, 11.8], [9.346, 1.275, 5.274], [4.491, 1.177, 11.77], [1.461, 1.271, 8.647], [9.196, 4.045, 5.406], [3.138, 3.278, 13.765], [6.632, 5.935, 9.731], [3.988, 8.109, 12.08], [6.15, 9.936, 8.218], [1.002, 10.329, 8.066], [4.421, 5.643, 14.299], [3.392, 6.002, 7.448], [3.493, 7.612, 7.725], [4.256, 5.626, 12.7], [0.441, 7.893, 5.772], [5.853, 1.203, 6.256], [0.282, 7.858, 7.413], [1.754, 5.787, 7.514], [6.083, 5.442, 6.714], [8.051, 6.682, 10.036], [4.958, 0.332, 10.437], [0.398, 6.431, 8.223], [9.341, 2.633, 6.195], [6.709, 4.384, 10.226], [3.279, 3.838, 11.045], [2.081, 8.043, 5.5], [0.166, 2.857, 7.097], [4.703, 9.292, 6.09], [2.817, 4.625, 9.741], [6.062, 10.117, 6.602], [10.09, 9.16, 5.19], [0.967, 3.692, 12.422], [6.029, 2.026, 8.717], [10.406, 4.785, 13.04], [9.2, 10.286, 5.966], [0.738, 9.468, 9.452], [1.431, 3.861, 9.266], [0.241, 9.57, 10.99], [9.614, 5.577, 7.628], [9.845, 0.4, 11.26], [2.52, 3.105, 12.3], [9.724, 2.348, 9.507], [6.267, 6.156, 8.156], [2.889, 6.168, 10.409], [4.55, 5.86, 6.247], [4.674, 0.277, 13.079], [10.116, 6.56, 5.26], [7.469, 5.895, 5.94], [5.995, 3.833, 6.717], [8.076, 2.392, 7.175], [6.168, 0.55, 9.391], [9.535, 8.323, 15.134], [9.087, 5.544, 6.051], [8.855, 1.454, 10.544], [3.85, 4.76, 8.418], [9.774, 8.195, 11.459], [0.537, 6.056, 13.871], [5.48, 6.665, 10.575], [9.467, 6.72, 10.788], [6.465, 2.39, 7.199], [8.146, 2.524, 11.519], [0.236, 6.538, 9.784], [6.793, 3.427, 11.555], [6.408, 4.328, 19.191], [4.82, 8.679, 18.322], [4.64, 0.519, 20.8], [8.132, 1.781, 22.379], [0.93, 10.192, 16.898], [10.176, 8.759, 17.113], [3.292, 3.309, 15.753], [6.378, 2.932, 22.808], [3.042, 5.436, 15.215], [4.339, 8.997, 13.772], [9.878, 4.367, 21.277], [6.679, 9.454, 19.188], [4.639, 5.769, 20.795], [9.885, 0.49, 22.753], [1.128, 0.524, 20.796], [4.634, 7.028, 22.376], [9.967, 4.297, 19.128], [6.904, 1.888, 18.586], [9.887, 8.182, 22.806], [8.135, 8.497, 20.993], [4.636, 8.496, 20.988], [5.942, 6.934, 19.102], [8.245, 4.294, 16.624], [4.632, 1.781, 22.379], [4.554, 3.536, 17.497], [2.823, 7.293, 16.043], [3.809, 9.051, 16.531], [4.626, 5.298, 18.702], [4.872, 0.344, 17.924], [1.129, 1.782, 22.378], [7.746, 6.423, 15.017], [1.128, 3.248, 20.987], [1.131, 7.032, 22.373], [3.072, 9.386, 19.097], [3.196, 1.397, 15.888], [8.223, 3.522, 18.417], [6.388, 0.491, 22.751], [4.631, 3.243, 20.984], [2.881, 5.739, 22.738], [9.884, 9.619, 21.28], [8.127, 5.774, 20.796], [2.88, 4.362, 21.274], [8.129, 3.248, 20.989], [1.123, 5.772, 20.793], [2.692, 1.78, 18.704], [3.818, 6.824, 17.767], [2.434, 8.504, 14.448], [8.261, 0.376, 18.506], [8.95, 7.005, 17.582], [2.882, 8.179, 22.804], [2.803, 4.438, 19.209], [4.84, 1.998, 18.844], [1.535, 3.641, 16.761], [6.382, 5.739, 22.752], [4.727, 7.155, 14.789], [6.382, 8.181, 22.81], [2.76, 0.17, 17.363], [6.387, 9.614, 21.282], [8.14, 0.524, 20.798], [1.208, 3.211, 18.609], [7.742, 7.627, 18.982], [6.38, 4.366, 21.279], [9.555, 1.907, 18.341], [9.879, 2.933, 22.806], [2.882, 0.49, 22.747], [8.133, 7.029, 22.38], [2.881, 2.931, 22.804], [5.51, 2.462, 11.745], [9.516, 9.282, 19.076], [1.134, 8.499, 20.982], [9.878, 5.74, 22.748], [2.885, 9.615, 21.279], [9.379, 4.227, 14.191], [1.323, 9.452, 12.129], [0.56, 8.184, 13.568], [8.379, 9.824, 16.803], [7.482, 8.228, 15.481], [7.329, 4.029, 14.701], [6.471, 8.105, 17.031], [6.425, 9.031, 14.262], [0.925, 7.168, 16.616], [5.353, 4.499, 14.991], [7.159, 2.348, 14.909], [9.732, 5.836, 15.802]]}, "structure_after_r2SCAN": {"cell_angstrom": [10.5, 10.5, 28.0], "elements": "O O Si O O O O Si Si O O Si O O O Si O O Si Si Si O O Si O O O Si O O Si Si O O O O O Si Si O O O Si Si O O Si O O Si O O O O O O O O O Si O Si Si O O O O Si Si O O Si O Hf O Hf O Hf Hf O O Hf Hf O O O O Hf O O O O O O O Hf O Hf O Hf O Hf O O Hf O O Hf O O O Hf O Hf O O O O O Hf O O O Hf O O O O Hf Hf O Hf Hf Hf O O O Hf O O O O O Hf O O Lu O Nb Nb O O O O O Lu", "tags": "011101000101001110010010000011001100010010101110111010100001101011110111112211121121222211222112111112122111222222221111121112121221121222211222111111111111", "positions_angstrom": [[2.293, 9.936, 7.166], [7.743, 0.492, 9.923], [4.224, 6.593, 11.44], [9.708, 5.457, 11.822], [10.026, 10.475, 7.371], [7.174, 4.38, 12.841], [7.614, 9.796, 6.062], [3.198, 8.731, 6.572], [0.568, 2.601, 8.639], [3.064, 1.501, 11.889], [9.346, 1.275, 5.274], [4.664, 1.136, 11.835], [1.461, 1.271, 8.647], [9.196, 4.045, 5.406], [3.299, 3.27, 13.744], [6.703, 5.9, 9.717], [4.13, 8.041, 12.14], [6.15, 9.936, 8.218], [1.002, 10.329, 8.066], [4.676, 5.558, 14.267], [3.392, 6.002, 7.448], [3.493, 7.612, 7.725], [4.429, 5.533, 12.682], [0.441, 7.893, 5.772], [5.853, 1.203, 6.256], [0.282, 7.858, 7.413], [1.754, 5.787, 7.514], [6.083, 5.442, 6.714], [8.127, 6.636, 10.046], [5.087, 0.309, 10.491], [0.398, 6.431, 8.223], [9.341, 2.633, 6.195], [6.793, 4.351, 10.221], [3.387, 3.718, 10.975], [2.081, 8.043, 5.5], [0.166, 2.857, 7.097], [4.703, 9.292, 6.09], [2.853, 4.583, 9.751], [6.062, 10.117, 6.602], [10.09, 9.16, 5.19], [1.126, 3.614, 12.362], [6.029, 2.026, 8.717], [10.603, 4.728, 12.977], [9.2, 10.286, 5.966], [0.761, 9.44, 9.43], [1.45, 3.852, 9.272], [0.299, 9.537, 10.975], [9.614, 5.577, 7.628], [9.91, 0.366, 11.243], [2.68, 3.038, 12.284], [9.736, 2.354, 9.507], [6.267, 6.156, 8.156], [2.958, 6.097, 10.49], [4.55, 5.86, 6.247], [4.923, 0.226, 13.126], [10.116, 6.56, 5.26], [7.469, 5.895, 5.94], [5.995, 3.833, 6.717], [8.076, 2.392, 7.175], [6.225, 0.552, 9.382], [9.893, 8.231, 15.1], [9.087, 5.544, 6.051], [8.914, 1.419, 10.538], [3.85, 4.76, 8.418], [9.856, 8.16, 11.466], [0.795, 5.972, 13.793], [5.564, 6.636, 10.564], [9.545, 6.689, 10.799], [6.465, 2.39, 7.199], [8.226, 2.47, 11.539], [0.303, 6.526, 9.784], [6.908, 3.418, 11.569], [6.779, 4.243, 19.128], [5.204, 8.622, 18.268], [5.023, 0.44, 20.735], [8.515, 1.702, 22.314], [1.303, 10.079, 16.877], [10.548, 8.651, 17.067], [3.606, 3.236, 15.707], [6.761, 2.853, 22.743], [3.328, 5.382, 15.23], [4.646, 8.93, 13.806], [10.261, 4.288, 21.212], [7.056, 9.392, 19.132], [5.022, 5.69, 20.73], [10.268, 0.412, 22.688], [1.512, 0.446, 20.73], [5.017, 6.95, 22.311], [10.335, 4.209, 19.074], [7.274, 1.803, 18.54], [10.27, 8.103, 22.741], [8.518, 8.418, 20.928], [5.02, 8.417, 20.922], [6.323, 6.854, 19.068], [8.565, 4.196, 16.588], [5.016, 1.702, 22.314], [4.908, 3.463, 17.438], [3.156, 7.229, 16.047], [4.214, 8.991, 16.454], [5.004, 5.23, 18.63], [5.244, 0.282, 17.866], [1.512, 1.703, 22.313], [8.082, 6.357, 15.004], [1.512, 3.17, 20.921], [1.514, 6.953, 22.308], [3.452, 9.311, 19.035], [3.547, 1.326, 15.828], [8.587, 3.433, 18.38], [6.772, 0.412, 22.686], [5.015, 3.164, 20.919], [3.264, 5.66, 22.673], [10.268, 9.54, 21.214], [8.511, 5.696, 20.731], [3.263, 4.283, 21.209], [8.512, 3.169, 20.923], [1.506, 5.693, 20.728], [3.058, 1.691, 18.644], [4.187, 6.777, 17.742], [2.722, 8.448, 14.47], [8.633, 0.299, 18.438], [9.329, 6.901, 17.546], [3.265, 8.1, 22.739], [3.19, 4.351, 19.152], [5.202, 1.93, 18.788], [1.852, 3.564, 16.724], [6.766, 5.66, 22.687], [5.034, 7.059, 14.75], [6.765, 8.102, 22.744], [3.134, 0.091, 17.293], [6.771, 9.536, 21.217], [8.523, 0.445, 20.732], [1.578, 3.128, 18.57], [8.108, 7.552, 18.914], [6.764, 4.287, 21.214], [9.925, 1.823, 18.278], [10.263, 2.854, 22.741], [3.265, 0.411, 22.681], [8.517, 6.95, 22.315], [3.264, 2.852, 22.739], [5.622, 2.466, 11.814], [9.889, 9.207, 19.016], [1.517, 8.42, 20.917], [10.262, 5.662, 22.683], [3.268, 9.536, 21.214], [9.622, 4.146, 14.147], [1.44, 9.436, 12.058], [0.89, 8.119, 13.528], [8.748, 9.73, 16.75], [7.842, 8.169, 15.431], [7.599, 3.96, 14.672], [6.866, 8.012, 17.007], [6.758, 8.941, 14.216], [1.267, 7.049, 16.592], [5.602, 4.405, 14.957], [7.434, 2.277, 14.831], [10.068, 5.724, 15.776]]}, "run_times": ["melt and quench of 2 cells with the learned potential PET-MAD, 64 runs (156 atoms): 2,317 to 8,830 s each on 4 vCPUs (AMD EPYC, Intel Xeon).", "r²SCAN relaxation, 128 runs (156 atoms): 82 to 700 s each on 16 vCPUs (AMD EPYC, Intel Xeon).", "HSE06 single point, 4 runs (156 atoms): 394 to 645 s each on 16 vCPUs (AMD EPYC, Intel Xeon)."]}